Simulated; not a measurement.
{"formula": "LaCo2PaO6", "space_group": "R-3", "property": "effective masses", "method": {"name": "r²SCAN+U without spin–orbit coupling or phonons, as the bare bands' conductivity masses, averaged over each edge's carriers at 300 K", "program": "The DFT code and BoltzTraP2 26.3.1"}, "notes": ["A carrier's mass is the harmonic mean over directions.", "The distance to the next band is the least at one k-point, among the states within 0.1 eV of the edge.", "The moments are held in their order, which a real crystal may have lost at 300 K. Another order, even of nearly the same energy, can halve or double a heavy mass.", "Values are capped at 50 mₑ. A heavier mass is only rough, and the interpolation's noise can make it far too light.", "These masses can depend strongly on the U, and with the same U two codes differed by a quarter in one of our tests. Real carriers in such a crystal may hop as small polarons, which are left out.", "In reality an actinide's 5f bands are much changed by spin–orbit coupling and by correlation, which are left out, so the figures for any edge that is made of them are only a rough guide.", "The remaining notes are on the crystal's structure and ground state.", "Few compounds of Pa have been made, so a missing competing phase is likelier than usual.", "In our tests on oxides, the gap in r²SCAN with a U missed measured ones by 0.5 eV on average, and was about as often too wide as too narrow.", "r²SCAN+U can choose the wrong magnetic order, or give one to a crystal that really has none."], "caution": "Some of these results are doubtful; see the notes after them.", "structure": {"cell": {"a": 5.491, "c": 17.111}, "sites": [["La", "3a", 0, 0, 0], ["Co", "6c", 0, 0, 0.1859], ["Pa", "3b", 0, 0, 0.5], ["O", "18f", 0.0017, 0.316, 0.1007]], "relaxed_in": "r²SCAN+U (U = 2.3 eV on Co)", "starting_structure": "a calculated one from the Alexandria database"}, "values": {"electron_mass_mₑ": 8.4, "electron_masses_by_direction_mₑ": {"in the ab plane": 5.7, "along c": "over 50"}, "electron_density_of_states_mass_mₑ": 6.4, "effective_density_of_conduction_states_at_300_K_per_cm3": 4.1e+20, "distance_to_the_next_conduction_band_of_its_spin_eV": 0.11, "hole_mass_mₑ": 7.1, "hole_masses_by_direction_mₑ": {"in the ab plane": 5.3, "along c": 22}, "hole_density_of_states_mass_mₑ": 12, "effective_density_of_valence_states_at_300_K_per_cm3": 9.9e+20, "distance_to_the_next_valence_band_of_its_spin_eV": 0.0}, "ground_state": {"method": "r²SCAN+U", "program": "dft", "energy_above_hull_meV_per_atom": 156, "magnetic_order": "antiferromagnetic", "kind_of_order_is_decided_in_this_method": false}, "notes_on_the_results": {"notes": ["Electrons: 5.65 mₑ in the ab plane and 200 along c, with a harmonic mean of 8.36. Their density-of-states mass, with all bands and valleys, is 6.43 mₑ. At the edge's own wavevector, the next band of its spin lies 0.19 eV higher. Among the states within 0.1 eV of the edge, that vertical distance falls to about 0.11 eV.", "Two bands of one spin meet at the valence top, to within 5 meV.", "The magnetic cell is twice as large as the crystal's primitive cell. That folds the bands, so the next band can be the same one, brought from another wavevector.", "The remaining notes are on the crystal's structure and ground state.", "The magnetic order is undecided, since the lowest states are too close to rank with confidence.", "The gap depends on the order: in r²SCAN+U and on the same k-points, another state, with a net moment of 6.0 μB per formula unit, has a gap that is 0.14 eV narrower."], "on_the_method": {"known_error": "We have no test on magnets or on bands as narrow as its electrons' and holes', whose masses depend strongly on the functional and the U, and whose real carriers often hop as small polarons."}}, "run_times": {"this_property": ["r²SCAN+U single point with band energies, 5 runs (20 atoms, 196 k-points, spin-polarised): from 42 s (bands at 1 k-point) to 2.8 min (bands at 320 k-points) on 16 vCPUs (Intel Xeon), summing to 8.1 min.", "BoltzTraP2, band interpolation and Boltzmann transport (20 atoms, 22 bands, 176 irreducible k-points): 10 s on 4 vCPUs (AMD EPYC).", "Together these used 2.2 vCPU-hours."]}}